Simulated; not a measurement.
{"formula": "PrAs", "space_group": "Fm-3m", "property": "relaxed structure and ground state", "method": {"name": "BLYP", "program": "our DFT code", "in_general": "The crystal is relaxed with density functional theory in our DFT code, a plane-wave PAW code, using BLYP, a GGA functional, with spin. DFT starts from a learned potential's guess (PET-MAD or PET-OMat) where that lies near the starting structure, and from the starting structure too where the guess goes far. A few collinear magnetic orders are tried wherever a moment survives, and the relaxation keeps the starting symmetry unless such an order lowers it. All this is at 0 K, for perfectly ordered crystals, without zero-point energy, spin–orbit coupling, a Hubbard U or long-range dispersion forces.", "caveats": ["Holding 4f in the core can leave false steps in formation energy against La and Lu, which keep it in the valence. We haven't measured them in BLYP. A frozen 4f shell overstates the lanthanides' contraction. In our r²SCAN tests against measured cells, insulators' volumes were typically 2% too large with Pr or Nd and 1 to 2% too small with Dy to Tm, against 0.5% too large with Y, La or Lu.", "Our PAW files hold the 4f electrons of Pr in the core, as those of a trivalent ion, so its 4f moments and levels are left out unless a method treats that shell by name."]}, "notes": ["Pr is calculated as trivalent, with its 4f electrons held in the core, so their moment and levels are left out. Its PAW file is pslibrary's, regenerated by Quantum ESPRESSO 7.5's atomic code with an added f projector that was set by agreement with VASP.", "Holding 4f in the core can leave false steps in formation energy against La and Lu, which keep it in the valence. We haven't measured them in BLYP. A frozen 4f shell overstates the lanthanides' contraction. In our r²SCAN tests against measured cells, insulators' volumes were typically 2% too large with Pr or Nd and 1 to 2% too small with Dy to Tm, against 0.5% too large with Y, La or Lu."], "structure": {"cell": {"a": 6.195}, "sites": [["Pr", "4a", 0, 0, 0], ["As", "4b", 0.5, 0.5, 0.5]], "relaxed_in": "BLYP", "starting_structure": "a measured one from the Crystallography Open Database", "before_relaxation": {"space_group": "Fm-3m", "cell": {"a": 5.997}, "sites": [["Pr", "4a", 0, 0, 0], ["As", "4b", 0.5, 0.5, 0.5]]}}, "values": {"volume_Å3_per_atom": 29.72, "density_g_per_cm3": 6.03, "formation_energy_eV_per_atom": -1.516, "band_gap_eV": 0.0, "magnetic_order_without_4f_moments": "none"}, "measured": ["Measured at an unlisted temperature: a = 5.997 Å (Wyckoff, Crystal Structures, volume 1, 1963; COD 9008698). The relaxed volume is 10.2% larger."], "notes_on_the_results": {"notes": ["Relaxed PrAs: space group Fm-3m, 2 atoms in the primitive cell, 29.72 Å³ per atom, 6.03 g/cm³", "Neighbours: Pr has 6 As at 3.10 Å [PrAs₆ octahedron]. As has 6 Pr at 3.10 Å.", "Formation energy: −1.516 eV per atom, from double hcp Pr (space group P6_3/mmc) and grey As (space group R-3m).", "Magnetism: no moments. No lower state came from starting with parallel spins. Pr's 4f moment is left out, since its 4f electrons are held in the core.", "Band gap (BLYP): none, as the valence and conduction bands overlap, by at least 0.59 eV. The density of states at the Fermi level, averaged over about 0.1 eV, is 0.10 per eV per atom."]}, "run_times": {"this_calculation": ["Our DFT code, BLYP single point, 4 runs (2 atoms): from 1 s (6×6×6 k-mesh, spin-polarised) to 5 s (1,024 k-points, spin-polarised, light settings) on 4 vCPUs, summing to 10 s.", "Our DFT code, BLYP relaxation, 2 runs (2 atoms): 5 s (15×15×15 k-mesh, 4 steps) and 8 s (12×12×12 k-mesh, 6 steps) on 4 vCPUs (AMD EPYC).", "Our DFT code, BLYP single point with band energies, 3 runs (2 atoms, 9×9×9 k-mesh): from 3 s (bands at 11 k-points) to 7 s (bands at 376 k-points) on 4 vCPUs (Intel Xeon), summing to 14 s.", "Together these used 2.5 vCPU-minutes."]}}